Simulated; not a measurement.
{"formula": "Ti6Sn5", "space_group": "P6_3/mmc", "property": "magnetic ground state among collinear orders", "method": {"name": "r²SCAN", "program": "dft", "known_error": "On metals with no moment on V to Ni or in an f shell in our tests, it told rightly whether a magnet has a net moment or is an antiferromagnet in 4 of 7, gave moments to 7 of 18 that have no magnetic order, and made weak magnets' moments several times too large."}, "notes": ["The moments are spins alone, and a site's is that within a sphere whose radius is about 0.4 of its atom's shortest bond.", "A label such as Ti1 counts that element's sites, in the structure's order.", "The values with spin–orbit coupling rest on a further run, with no atom moved and the spins started along c. All the others leave it out."], "caution": "Some of these results are doubtful; see the notes after them.", "structure": {"cell": {"a": 9.265, "c": 5.7}, "sites": [["Ti", "6g", 0.5, 0, 0], ["Ti", "6h", 0.1561, 0.3122, 0.25], ["Sn", "2a", 0, 0, 0], ["Sn", "2c", "1/3", "2/3", 0.25], ["Sn", "6h", 0.7954, 0.5908, 0.25]], "relaxed_in": "r²SCAN", "starting_structure": "a measured one from the Crystallography Open Database"}, "values": {"magnetic_order": "antiferromagnetic", "kind_of_order_is_decided_in_this_method": false, "net_moment_μB_per_formula_unit": 0.0, "site_moments_μB": {"Ti1": [0.4, -0.4, 0.33, -0.33], "Ti2": [0.27, -0.27, 0.12, -0.12, 0.09, -0.09]}, "with_spin_orbit": {"sizes_of_spin_moments_μB": {"Ti": {"from": 0.1, "to": 0.4}}}, "without_it_on_the_same_k_points": {"sizes_of_spin_moments_μB": {"Ti": {"from": 0.1, "to": 0.4}}}, "list_of_orders": [{"order": "the ground state's order (spins opposed in none of the Ti1–Ti1 pairs at 2.85 Å, all of the Ti1–Ti2 pairs at 3.11 Å, 2/3 of the Ti2–Ti2 pairs at 4.34 Å and 1/3 of the Ti1–Ti1 pairs at 4.63 Å)", "energy_meV_per_magnetic_atom": -1.1}, {"order": "parallel spins (0.4 μB on only half of the Ti)", "energy_meV_per_magnetic_atom": 0}, {"order": "spins opposed in none of the Ti1–Ti1 pairs at 2.85 Å, all of the Ti1–Ti2 pairs at 3.11 Å and 2/3 of the Ti1–Ti1 pairs at 4.63 Å (0.3 μB on only 2/3 of the Ti)", "energy_meV_per_magnetic_atom": 2.4}]}, "measured": ["Measurements find no magnetic order, by magnetic susceptibility (quoted by Jeong, arXiv:cond-mat/0603313, 2006)."], "ground_state": {"method": "r²SCAN", "program": "dft", "energy_above_hull_meV_per_atom": 0}, "notes_on_the_results": {"notes": ["By their coarse meshes of k-points, the list's energies can be several meV off.", "Learned potentials relaxed some other structures of this formula and put them higher, and DFT didn't calculate them, so one may still be lower.", "The magnetic order is undecided, since the lowest states are too close to rank with confidence. One of them has a net moment of 1.2 μB per formula unit, and the values are for another. Spins are parallel out to 2.85 Å, and opposed in all of the Ti1–Ti2 pairs at 3.11 Å and in 2/3 of the Ti2–Ti2 pairs at 4.34 Å. DFT often gives a metal weak moments that the real one lacks, so this one's may not be real.", "This is the lowest state found from 13 collinear starts. The list's distances and energies, per magnetic atom, are from rougher runs with fewer k-points, on the structure relaxed from parallel spins. With the full k-points, and relaxed only where that promised a gain, this state lies 0.9 meV per magnetic atom below parallel spins. The list leaves out further states, from +2.8 up. The atoms that count as magnetic here are 3/4 of the Ti."]}}